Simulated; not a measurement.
{"molecule": "Re(NH2)", "what": "The cross section and rate for the ionisation of amidorhenium by electrons, with its polarisability, in the gas", "formula": "H2NRe", "ligands": {"NH2": "amido"}, "about": "Each species is calculated as one molecule in vacuum, in its lowest form found. Molecules are chosen to fill series, and some have never been made.", "series": ["The ions of M(NH2), in the gas", "The ions of ReX, in the gas", "The ions of ReOₙ(NH2), in the gas"], "method": {"structure": "The lowest form found of the neutral, a quintet, from starts that the learned potential OrbMol-v2 proposed. It was relaxed in ωB97X-D3(BJ), in PySCF.", "cross_section": "The binary-encounter-Bethe (BEB) model of Kim and Rudd (Phys. Rev. A 50, 3954), a formula with no fitted constant, on the binding and kinetic energies of Hartree–Fock orbitals from PySCF 2.15.1. Those are in def2-TZVP. The level with the largest share (86%) of the orbital that ωB97X-D3(BJ)'s ion lacks is moved to ωB97M-V's vertical ionisation energy, as is any that lies above that, and the others keep Hartree–Fock's energies, which are often too deep. The rates depend strongly on those levels, so they're rougher than the peak. It's the total over all the ions that a collision gives, but leaves out excitation followed by autoionisation. Orbitals of like energies are listed together. Atoms beyond Ne have that basis uncontracted, and SBKJC core potentials, after Huo and Kim (Chem. Phys. Lett. 319, 576). Ionisation from those cores is left out.", "on_G₀W₀'s_levels": "The same sum, on ωB97X-D3(BJ)'s orbitals in that basis, with their binding energies from PySCF's G₀W₀ (density-fitted, by analytic continuation), and with no level moved. Each estimates a band of the photoelectron spectrum, without spin–orbit coupling, though beyond about 20 eV a real band often breaks up into satellites. Levels that DFT puts deeper than 40 eV only keep DFT's energies, and are marked so. A level's make-up is Löwdin's, in the free atoms' orbitals. Each spin has levels of its own, which only roughly stand for the ion's multiplets.", "dipole_and_polarisability": "ωB97M-V without its VV10 term, in PySCF, with all electrons in x2c-TZVPPall and diffuse functions. The polarisability is the electronic part alone, from the dipole in small static fields."}, "checks_against_measurements": ["On 1 measured peak cross section of a transition metal's compound, BEB on Hartree–Fock's levels is off by 0.30 Å² (2.0%), but that is too few to judge. BEB on G₀W₀'s levels is off by 9.7%.", "The rates, and the cross sections away from the peak, aren't checked.", "On 23 measured first photoelectron bands of transition metals' compounds (mostly closed shells), G₀W₀ is off by a mean of 0.25 eV (2.6%) and at most 0.7 eV, which passes the limit of 5% that was set beforehand. Their deeper levels aren't checked.", "On 16 measured polarisabilities (of hydrides, halides, three metallocenes and OsO4), ωB97M-V is off by a mean of 0.31 Å³ (3.6%), which passes the limit of 6% that was set beforehand, as do its trends. It had no case like this one, so this counts as unchecked."], "vertical_ionisation_energy_eV": {"ωB97M-V": 7.39, "PBE0-D3(BJ)": 7.02, "r²SCAN-D4": 6.94, "B2GP-PLYP-D3(BJ)": 7.24, "CCSD(T)": 7.22}, "Hartree–Fock_orbitals_[binding_eV,kinetic_eV,electrons]": [[6.0, 10.3, 1, "moved to the ionisation energy"], [9.3, 41.9, 1], [9.9, 34.5, 1], [11.3, 39.4, 1], [11.8, 52.7, 1], [12.1, 51.0, 2], [13.5, 44.7, 1], [15.3, 43.5, 2], [17.6, 35.1, 1], [18.0, 34.9, 1], [30.2, 50.7, 2], [54.0, 54.3, 3], [61.6, 52.5, 3], [97.8, 40.2, 1], [103.0, 38.9, 1], [422.8, 601.9, 2]], "BEB_cross_section_Å²": {"8 eV": 0.15, "10 eV": 0.691, "12 eV": 1.4, "15 eV": 2.65, "20 eV": 4.48, "30 eV": 6.68, "50 eV": 8.15, "70 eV": 8.31, "100 eV": 7.94, "200 eV": 6.24, "500 eV": 3.66, "1000 eV": 2.22}, "its_peak": {"eV": 66, "Å²": 8.32}, "BEB_rate_coefficient_for_Maxwellian_electrons_m³_per_s": {"kT = 2 eV": {"value": 8e-16, "with_the_methods'_highest_and_lowest_ionisation_energies": [8e-16, 1e-15]}, "kT = 3 eV": {"value": 4.2e-15, "with_the_methods'_highest_and_lowest_ionisation_energies": [4.2e-15, 5e-15]}, "kT = 5 eV": {"value": 1.9e-14, "with_the_methods'_highest_and_lowest_ionisation_energies": [1.9e-14, 2.1e-14]}, "kT = 10 eV": {"value": 7.5e-14, "with_the_methods'_highest_and_lowest_ionisation_energies": [7.5e-14, 7.9e-14]}}, "on_G₀W₀'s_levels": {"G₀W₀_levels_[binding_eV,kinetic_eV,electrons,make-up]": [[6.7, 18.3, 1, "76% Re 6s, 22% Re 5d"], [8.0, 48.2, 1, "51% Re 5d, 40% N 2p"], [8.8, 25.7, 1, "64% Re 6s, 33% Re 5d"], [9.4, 49.7, 3, "98% Re 5d"], [10.3, 40.1, 1, "82% N 2p"], [11.5, 42.5, 1, "54% N 2p, 44% Re 5d"], [13.9, 44.6, 1, "68% N 2p"], [14.2, 44.4, 1, "63% N 2p, 21% Re 5d"], [16.7, 35.9, 2, "64% N 2p, 30% H 1s"], [26.2, 51.7, 2, "62% N 2s, 29% H 1s"], [50.4, 54.1, 3, "99% Re 5p", "DFT's"], [53.5, 53.3, 3, "99% Re 5p", "DFT's"], [89.0, 40.6, 1, "99% Re 5s", "DFT's"], [91.2, 40.1, 1, "99% Re 5s", "DFT's"], [391.9, 601.4, 2, "100% N 1s", "DFT's"]], "BEB_cross_section_Å²": {"8 eV": 0.321, "10 eV": 1.19, "12 eV": 2.4, "15 eV": 4.05, "20 eV": 6.26, "30 eV": 8.75, "50 eV": 10.3, "70 eV": 10.3, "100 eV": 9.75, "200 eV": 7.53, "500 eV": 4.36, "1000 eV": 2.63}, "its_peak": {"eV": 62, "Å²": 10.4}, "BEB_rate_coefficient_for_Maxwellian_electrons_m³_per_s": {"kT = 2 eV": 1.4e-15, "kT = 3 eV": 6.7e-15, "kT = 5 eV": 2.8e-14, "kT = 10 eV": 1e-13}, "agreement": "Its first level, at 6.69 eV, is 9% below ωB97M-V's vertical ionisation energy without its spin–orbit shift. Its peak is 25% above that on Hartree–Fock's levels, and its rate at kT = 3 eV is 59% above theirs."}, "in_ωB97M-V": {"dipole_moment_D": 0.61, "mean_polarisability_Å³": 10.7}, "atoms_in_ωB97X-D3(BJ)_Å": "Re 0.000 0.000 0.000; N -0.365 1.019 -1.580; H -0.241 0.573 -2.481; H -1.173 1.630 -1.584", "run_times": ["ωB97X-D3(BJ) relaxations of a neutral species, with its vibrations, and its single points in four functionals and with spin–orbit coupling, and its ions at that structure, its Hartree–Fock orbitals and its dipole in small fields, in PySCF (4 atoms): 722 s on 4 vCPUs (AMD EPYC).", "ωB97X-D3(BJ) single points of a neutral and its cation, with the neutral's Hartree–Fock orbitals and G0W0 levels, in PySCF (4 atoms): 20 s on 4 vCPUs (AMD EPYC)."]}